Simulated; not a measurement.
{"formula": "YZr2Ir3", "space_group": "P4/mmm", "property": "relaxed structure and formation energy", "method": {"name": "r²SCAN", "program": "our DFT code", "known_error": "On alloys and other crystals with few anions or none in our tests, it missed measured formation enthalpies by 0.05 eV per atom and volumes by 1.5% on average. Its competing phases and elements may have used any of our builds. Put on one zero, their energies agreed within 0.13 meV per atom in nine of ten, but about one magnetic run in fifty ended in another state."}, "notes": ["A learned potential took the relaxation's first steps, and DFT finished it. No distortion of lower symmetry was looked for, except any that an order of spins or orbitals brings, so the crystal may be unstable against one.", "The values with spin–orbit coupling rest on a further run, with no atom moved and the spins started along c. All the others leave it out. In our tests on six compounds, our DFT code and VASP differed by 0.01 eV per atom on average in the coupling's effect on the formation energy.", "The hull is built from a list of measured and predicted phases of these elements, in the same method. Most of those were relaxed by a learned potential and then loosely by DFT, which in a few left the potential's cell as it was.", "In our tests the cohesive energies of 22 transition metals missed by 0.4 eV per atom on average, and a compound carries its elements' errors in proportion.", "The states at the Fermi level are averaged over about 0.1 eV.", "A label such as Ir1 counts that element's sites, in the structure's order.", "The formation energy is relative to hcp Y (ferromagnetic in r²SCAN, unlike the real metal; the moments lower that metal by about 40 meV per Y atom), ω-Zr (lower in r²SCAN than its usual form) and fcc Ir.", "Our list of phases has no other structure of this formula, so none was compared."], "caution": "Some of these results are doubtful; see the notes after them.", "structure": {"cell": {"a": 3.252, "c": 10.603}, "sites": [["Y", "1a", 0, 0, 0], ["Zr", "2g", 0, 0, 0.3383], ["Ir", "1d", 0.5, 0.5, 0.5], ["Ir", "2h", 0.5, 0.5, 0.1936]], "relaxed_in": "r²SCAN", "before_relaxation": {"source": "a calculated one from the Alexandria database", "space_group": "P4/mmm", "cell": {"a": 3.311, "c": 10.405}, "sites": [["Y", "1a", 0, 0, 0], ["Zr", "2g", 0, 0, 0.338], ["Ir", "1d", 0.5, 0.5, 0.5], ["Ir", "2h", 0.5, 0.5, 0.1913]]}}, "values": {"formation_energy_eV_per_atom": -0.889, "energy_above_hull_meV_per_atom": 58, "cohesive_energy_eV_per_atom": 7.03, "band_gap_eV": 0.0, "states_at_fermi_level_per_eV_per_atom": 0.75, "unenhanced_sommerfeld_coefficient_mJ_per_K2_per_mol_of_atoms": 1.78, "density_g_per_cm3": 12.56, "volume_Å3_per_atom": 18.69, "magnetic_order": "antiferromagnetic", "kind_of_order_is_decided_in_this_method": false, "net_moment_μB_per_formula_unit": 0.0, "formation_energy_with_spin_orbit_eV_per_atom": -0.874, "band_gap_with_spin_orbit_eV": 0.0, "dimensions_of_bonding": 3, "is_polar": false, "nearest_neighbours_Å": {"Zr–Ir": 2.76, "Y–Ir": 3.08}, "neighbours": {"Y": "8 Ir at 3.08 Å, 4 Y at 3.25 Å and 2 Zr at 3.59 Å", "Zr": "8 Ir (4 at 2.76 and 4 at 2.87 Å), 5 Zr (4 at 3.25 and 1 at 3.43 Å) and 1 Y at 3.59 Å", "Ir1": "8 Zr at 2.87 Å and 6 Ir at 3.25 Å", "Ir2": "4 Zr at 2.76 Å, 4 Y at 3.08 Å and 5 Ir at 3.25 Å"}, "lowest_mixture_of_other_formulas": [{"formula": "ZrIr", "space_group": "Cmcm", "share_of_atoms": 0.5, "formation_energy_eV_per_atom": -0.972, "structure_is_from": "the Materials Project"}, {"formula": "Y2ZrIr3", "space_group": "P6_3/mmc", "share_of_atoms": 0.5, "formation_energy_eV_per_atom": -0.922, "structure_is_by_analogy": true}], "energy_above_that_mixture_meV_per_atom": 58}, "notes_on_the_results": {"notes": ["In a separate calculation of its elastic constants at 0 K, a strain lowered the structure's energy, so it came out mechanically unstable. These values are for it undistorted.", "The magnetic order is undecided, since the lowest states are too close to rank with confidence. Only some starts reach its moments, and DFT often gives such a metal moments that the real one lacks, so this one's may not be real.", "Its states at the Fermi level have no value with spin–orbit coupling, since the ground state and the further runs with it and without it don't all have the same net moment, which may or may not be the coupling's doing.", "The moments vanish in a run with spin–orbit coupling, so the magnetic order that is given may exist only without it."]}, "run_times": {"relaxation_and_ground_state": ["The learned potential PET-MAD, first guess at the structure, which DFT may not use (6 atoms): 11 s on 4 vCPUs (AMD EPYC).", "Our DFT code, r²SCAN single point, 17 runs: from 7 s (6 atoms, 288 k-points, light settings) to 54 s (12 atoms, 144 k-points, spin-polarised, light settings) on 4 vCPUs (AMD EPYC), summing to 5.8 min.", "Our DFT code, r²SCAN relaxation (6 atoms, 324 k-points, 5 steps): 14 s on 4 vCPUs (AMD EPYC).", "Our DFT code, r²SCAN single point with band energies (6 atoms, 768 k-points, bands at 196 k-points, spin-polarised): 17 s on 16 vCPUs (AMD EPYC).", "Our DFT code, r²SCAN single point with density of states (6 atoms, 243 k-points, 1,944-point k-mesh for the density of states, spin-polarised): 14 s on 16 vCPUs (AMD EPYC).", "Our DFT code, r²SCAN+SOC single point with density of states, 2 runs (6 atoms, 243 k-points, 1,944-point k-mesh for the density of states): 25 to 26 s each on 16 vCPUs (AMD EPYC).", "Our DFT code, r²SCAN+SOC single point with density of states (6 atoms, 243 k-points, 1,944-point k-mesh for the density of states): 2.3 min on 16 vCPUs (AMD EPYC).", "Together these used 83 vCPU-minutes."]}}